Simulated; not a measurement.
{"formula": "RbPb2Br5", "space_group": "I4/mcm", "property": "the band gap in the modified Becke–Johnson potential, a semilocal stand-in for a hybrid", "method": {"name": "the mBJ potential, starting from the crystal as relaxed in r²SCAN+rVV10", "program": "VASP 6.6.1", "run_in": "mBJ", "in_general": "Tran and Blaha's potential (2009) is made for gaps. It is self-consistent on the ground state's structure and magnetic order, without spin–orbit coupling. In our tests against measured gaps, it erred by 0.2 eV without bias for 29 common s–p semiconductors, where r²SCAN was 0.55 too low. mBJ averaged 0.7 too low for wide-gap insulators, 0.4 for empty d shells and 1.3 for copper(I). Open d shells can be far off. VASP gives the potential and its levels, and our own scripts find the band edges.", "caveats": ["The authors of mBJ fitted its two parameters to the measured band gaps of 23 solids, and this crystal may have been among them."]}, "structure": {"cell": {"a": 8.394, "c": 14.41}, "sites": [["Rb", "4a", 0, 0, 0.25], ["Pb", "8h", 0.1633, 0.6633, 0], ["Br", "4c", 0, 0, 0], ["Br", "16l", 0.1549, 0.6549, 0.3629]], "relaxed_in": "r²SCAN+rVV10", "starting_structure": "a measured one from the Crystallography Open Database"}, "values": {"band_gap_in_mBJ_in_eV": 3.76, "excess_of_the_least_direct_gap_over_the_band_gap_in_mBJ_in_eV": 0.12}, "notes_on_the_results": {"notes": ["Band gap in mBJ, by VASP, on the structure that r²SCAN+rVV10 gave: 3.76 eV, indirect, from a point near k = (0.25, 0.2, 1) to the zone-boundary point k = (0, 0, 1). At their nearest, the two edges' k-points lie 0.24 Å⁻¹ apart. The least direct gap is 3.88 eV, at the zone-boundary point k = (0, 0, 1). Here k is in the reciprocal axes of the conventional cell.", "The potential's strength c, which follows from the cell's mean of |∇ρ|/ρ, is 1.31. Becke and Johnson's own potential has c = 1.", "Band gap in r²SCAN+rVV10 itself, by our DFT code in the ground state: 3.35 eV, indirect, from a point near k = (0.56, 0, 0.03) to the zone-boundary point k = (0, 0, 1)."]}, "run_times": {"this_calculation": ["VASP, mBJ ground state and band-edge search (16 atoms, 16 k-points): 59 min on 16 vCPUs (Intel Xeon)."]}}